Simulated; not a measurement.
{"formula": "MgO", "space_group": "Fm-3m", "property": "the elastic constants, and the bulk, shear and Young's moduli", "method": {"name": "small strains, starting from the crystal as relaxed in vdW-DF3-opt2", "program": "VASP 6.6.1", "run_in": "vdW-DF3-opt2", "as_run": ["VASP strained the relaxed crystal, in vdW-DF3-opt2."], "in_general": "The cell is strained slightly along each independent direction, its atoms are relaxed, and the elastic constants are read from the stresses, in the ground state's own method and magnetic order. The moduli are Hill's means for a dense polycrystal at 0 K. They say how a perfect crystal gives at first, and nothing of when it yields or breaks. Our DFT code, VASP or ABINIT gives the forces and stresses, and our own scripts fit the constants to them. Outside our DFT code they also relax the atoms, and they correct VASP's stress for its cutoff."}, "notes": ["VASP strained the relaxed crystal, in vdW-DF3-opt2."], "structure": {"cell": {"a": 4.222}, "sites": [["Mg", "4a", 0, 0, 0], ["O", "4b", 0.5, 0.5, 0.5]], "relaxed_in": "vdW-DF3-opt2", "starting_structure": "a measured one from the Crystallography Open Database"}, "values": {"bulk_modulus_in_GPa": 157, "shear_modulus_in_GPa": 127, "Young's_modulus_in_GPa": 300}, "notes_on_the_results": {"notes": ["Elastic constants in GPa (atoms relaxed under strains of about 1%): C₁₁ = 292, C₁₂ = 89.2, C₄₄ = 147.", "A polycrystal, by Hill's mean: bulk modulus 157 GPa, shear modulus 127 GPa, Young's modulus 300 GPa, Poisson's ratio 0.18."]}, "run_times": {"this_calculation": ["The learned potential PET-OMat, finite-difference Hessian to precondition DFT's relaxation, 2 runs (2 atoms): 1 s each on 4 vCPUs (AMD EPYC).", "VASP, vdW-DF3-opt2 relaxation in a fixed cell for the elastic constants, 2 runs (2 atoms, 10×10×10 k-mesh, 1 step): 14 to 21 s each on 16 vCPUs.", "Together these used 9.5 vCPU-minutes."]}}